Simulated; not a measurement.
{"formula": "CaRuAl4", "space_group": "Pmma", "property": "optical response and colour of a metal", "method": {"name": "r²SCAN", "program": "dft", "known_error": "In our tests on 21 metals, its reflectance near 633 nm missed the measured one by 4 percentage points in the median, but by 19 to 28 in copper, TiN and AuAl₂, and in an earlier test by 38 in VN."}, "notes": ["The spectrum is that of independent particles, without local fields or spin–orbit coupling. The free electrons' damping isn't calculated, but taken as 0.1 eV. The transitions between bands are smeared by 0.1 eV, and their lifetimes, which would smooth peaks and dips, are left out.", "A reflectance is a flat surface's at normal incidence, and the colour is that of its mirror reflection in daylight. They and ε are means over polarisations. The film is free-standing and has that mean ε, and the sunlight is AM1.5G. The sphere is far smaller than the wavelength, and a value for a range is a mean over photon energy. The dip is the lowest clear local minimum from 390 to 750 nm, and its place is only rough.", "The lowest plasmon is taken as the first energy at which ε₁ rises through zero with an ε₂ under 2, or under 5 if that zero is sharp. The strongest peak of energy loss can lie far higher. Over 8 eV ε₁ often grazes zero, so the plasmon can be many eV wide, and another zero could have counted. Its energy hasn't been tested against measurement."], "structure": {"cell": {"a": 7.821, "b": 4.074, "c": 7.013}, "sites": [["Ca", "2e", 0.25, 0, 0.3814], ["Ru", "2e", 0.25, 0, 0.8088], ["Al", "2a", 0, 0, 0], ["Al", "2f", 0.25, 0.5, 0.0434], ["Al", "4j", 0.0683, 0.5, 0.7009]], "relaxed_in": "r²SCAN", "starting_structure": "a calculated one from the Alexandria database"}, "values": {"unscreened_plasma_energy_of_free_electrons_eV": 4.24, "least_unscreened_plasma_energy_over_polarisations_eV": 2.53, "polarisation_of_plasmon_and_onset": "along b", "lowest_plasmon_eV": 15.43, "interband_onset_eV": null, "reflectance_percent": {"450 nm": 50, "550 nm": 51, "633 nm": 45, "650 nm": 44}, "permittivity_at_633_nm": {"ε1": 8.9, "ε2": 17}, "dip_in_reflectance": {"wavelength_nm": 730, "reflectance_percent": 40}, "interband_ε2": {"0.5 eV": 38, "0.75 eV": 22, "1 eV": 18, "1.25 eV": 12, "1.5 eV": 13, "2 eV": 17, "3 eV": 16, "5 eV": 9.1}, "colour_CIELAB": {"L*": 76, "a*": -4, "b*": -1, "C*": 4}, "sunlight_absorbed_by_an_opaque_piece_percent": 46, "daylight_through_a_10_nm_film_percent": 23, "width_of_hyperbolic_range_eV": 0.0, "absorption_of_a_small_sphere_in_water_um2_per_um3": {"400 to 700 nm": 13, "700 to 1350 nm": 8.3}, "mean_interband_ε2_from_800_to_2500_nm": 18}, "ground_state": {"method": "r²SCAN", "program": "dft", "energy_above_hull_meV_per_atom": 88, "magnetic_order": "none"}, "notes_on_the_results": {"notes": ["The free electrons' plasma energy is 4.24 eV (4.6 along a, 5.1 along b and 2.5 along c). The plasmon is given for light polarised along b, where the crystal conducts best. That polarisation's ε₁ first rises through zero at 1.52 eV, but with an ε₂ of 7.1 that is too damped to count as a plasmon. The lowest zero that is sharp, or has little loss, is the plasmon at 15.43 eV.", "Up to 8 eV, the mean ε₂ of the transitions between bands has a local peak of 21 at 2.2 eV. For light polarised along b, the ε₂ of the transitions between bands is already over 1 at 0.3 eV, the lowest energy that is looked at, so no onset is given. A clear window, in which it stays under 1 just above the plasmon, is looked for only where the plasmon lies under 5 eV.", "At 633 nm, by axis, ε is 8.7 + 14i along a, 11 + 12i along b and 7.0 + 24i along c. Depending on the polarisation, it reflects 42% along a, 40% along b and 53% along c, a contrast of 12 points by the unrounded values.", "Between 0.5 and 5 eV, a small sphere of it in water absorbs with its most prominent peak at 1.48 eV, where its cross-section for each volume is 13 μm² per μm³ and ε is −1.2 + 7.3i for the polarisation that absorbs most. By 5 eV that cross-section has risen further, to 59. The sphere's plasmon needs ε₁ near −3.5 and a small ε₂.", "From 0.60 eV to 1.57 eV, ε₁ is negative for one polarisation and positive for another, and that is the widest of several such stretches. But to count as hyperbolic it has to be larger in size than ε₂ in both, and no such range is 0.05 eV wide. Within that stretch it comes nearest at 1.26 eV, where ε is −9.4 + 15i along a, −8.3 + 8.9i along b and 13 + 14i along c."]}, "run_times": {"this_property": ["r²SCAN single point with independent-particle optics (12 atoms, 270 k-points, 135-point k-mesh for the optics, 126 bands, k·p interpolation between the k-points): 80 s on 4 vCPUs (AMD EPYC)."]}}